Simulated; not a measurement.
{"formula": "Tl2PuCl6", "space_group": "C2/m", "property": "phonon spectrum", "method": {"name": "harmonic phonons by finite displacements in r²SCAN+rVV10", "program": "Our DFT code for the forces and phonopy 4.13 for the interpolation, with our own scripts for the force constants and sums", "known_error": "In our tests of r²SCAN, 11 of 136 crystals with a measured structure had an imaginary mode, and in 7 crystals whose lowest mode was at 20i to 73i cm⁻¹, VASP's lay within 9 cm⁻¹ of it."}, "notes": ["The force constants are from frozen waves at 6 distinct wavevectors, on a superlattice that is at least 14 Å across.", "The LO–TO splitting is from Born charges and ε∞ found by perturbation theory in our DFT code with PBEsol+U, on the crystal as relaxed in PBEsol+U, with a U of 4 eV on Pu, so the longitudinal modes and the highest frequency are less sure than the rest.", "The zone's boundary is listed only where a wave doubles the cell.", "The dispersion's lines are in the reciprocal axes of the conventional cell, and run from Γ up to the wave that doubles the primitive cell. A point with * is interpolated, which is least sure for the lowest branches, and can make a real mode imaginary. At ζ = 0 the longitudinal modes have their shift for that direction.", "A negative frequency is an imaginary one.", "Wavevectors q are in the reciprocal axes of the conventional cell.", "The vibrations are calculated without spin–orbit coupling, which can shift them with such heavy atoms.", "We haven't tested the vibrations of any compound of Np, Pu, Am or Cm against measurement.", "The remaining notes are on the crystal's structure and ground state.", "A partly filled 5f shell has several states in r²SCAN, and a calculation can end in one that is up to 0.1 eV per atom above the lowest, with another gap and another ranking of the magnetic orders.", "r²SCAN puts the filled 5f levels of plutonium too high and the empty ones too low, so the real gap may be much wider than r²SCAN's, as it was by 1.5 to 2 eV in our tests of three dioxides.", "r²SCAN+rVV10 can choose the wrong magnetic order, or give one to a crystal that really has none."], "caution": "Some of these results are doubtful; see the notes after them.", "values": {"has_imaginary_modes": true, "most_imaginary_frequency_cm-1": -16, "most_imaginary_at": "q = (1, 0, 0)", "highest_frequency_cm-1": 304, "optical_frequencies_at_gamma_cm-1": [19, 32, 33, 36, 40, 41, 50, 54, 68, 84, 95, 102, 106, 115, 119, 121, 126, 132, 242, 246, 264, 271, 275, 304], "frequencies_at_zone_boundary_cm-1": {"q = (1, 0, 0)": [-16, 20, 26, 30, 31, 42, 44, 49, 54, 59, 69, 79, 88, 98, 106, 108, 110, 118, 122, 122, 150, 240, 264, 269, 273, 283, 297], "q = (1, 0, 1/2)": [7, 23, 27, 28, 32, 32, 36, 51, 58, 63, 67, 76, 81, 86, 105, 106, 110, 111, 128, 139, 141, 248, 256, 258, 265, 294, 299], "q = (1/2, 1/2, 0)": [9, 22, 25, 29, 31, 39, 42, 51, 52, 58, 78, 81, 89, 95, 101, 107, 115, 117, 122, 128, 134, 252, 256, 260, 262, 292, 298], "q = (0, 0, 1/2)": [10, 15, 24, 28, 30, 36, 36, 41, 44, 58, 60, 76, 78, 92, 97, 102, 117, 120, 120, 140, 148, 247, 257, 258, 265, 299, 300], "q = (1/2, 1/2, 1/2)": [14, 23, 26, 26, 28, 29, 46, 53, 56, 57, 80, 87, 88, 94, 97, 111, 112, 116, 117, 128, 141, 247, 266, 267, 271, 277, 297]}, "dispersion_cm-1": {"(ζ, 0, 0)": {"ζ = 0": [0, 0, 0, 19, 32, 33, 36, 40, 48, 54, 57, 68, 84, 95, 102, 112, 119, 121, 126, 126, 132, 242, 246, 264, 271, 296, 304], "ζ = 1/2*": [-9, 16, 25, 28, 30, 35, 40, 45, 47, 54, 55, 80, 87, 95, 103, 107, 116, 120, 123, 126, 142, 241, 256, 264, 271, 290, 302], "ζ = 1": [-16, 20, 26, 30, 31, 42, 44, 49, 54, 59, 69, 79, 88, 98, 106, 108, 110, 118, 122, 122, 150, 240, 264, 269, 273, 283, 297]}, "(0, ζ, 0)": {"ζ = 0": [0, 0, 0, 19, 33, 36, 40, 41, 50, 50, 54, 68, 86, 95, 106, 115, 119, 120, 121, 126, 132, 242, 246, 271, 275, 282, 304], "ζ = 1/2*": [13, 19, 26, 32, 32, 40, 46, 51, 51, 53, 77, 79, 92, 99, 102, 109, 111, 115, 124, 128, 135, 249, 254, 261, 275, 283, 298], "ζ = 1": [-16, 20, 26, 30, 31, 42, 44, 49, 54, 59, 69, 79, 88, 98, 106, 108, 110, 118, 122, 122, 150, 240, 264, 269, 273, 283, 297]}, "(0, 0, ζ)": {"ζ = 0": [0, 0, 0, 19, 32, 33, 36, 40, 41, 54, 66, 68, 84, 95, 102, 107, 117, 119, 126, 132, 139, 242, 246, 264, 272, 295, 304], "ζ = 1/4*": [8, 9, 24, 27, 32, 34, 35, 41, 43, 55, 56, 76, 81, 96, 99, 101, 115, 119, 124, 138, 143, 244, 250, 262, 270, 296, 303], "ζ = 1/2": [10, 15, 24, 28, 30, 36, 36, 41, 44, 58, 60, 76, 78, 92, 97, 102, 117, 120, 120, 140, 148, 247, 257, 258, 265, 299, 300]}}, "density_of_states": {"bin_width_cm-1": 20, "percent_of_modes": [5, 18, 14, 6, 11, 14, 9, 2, 0, 0, 0, 0, 7, 8, 6, 1], "percent_imaginary": 0.2}, "mean_frequency_cm-1": null, "zero_point_energy_meV_per_atom": null, "vibrational_entropy_J_per_K_mol_atoms": null, "isochoric_heat_capacity_J_per_K_mol_atoms": null}, "structure": {"cell": {"a": 12.259, "b": 7.047, "c": 7.402, "beta": 125.07}, "sites": [["Tl", "4i", 0.2353, 0, 0.7256], ["Pu", "2a", 0, 0, 0], ["Cl", "4i", 0.2539, 0, 0.1835], ["Cl", "8j", 0.0404, 0.2514, 0.2889]], "relaxed_in": "r²SCAN+rVV10", "starting_structure": "a calculated one, made by putting other elements into a structure from the Materials Project or the Crystallography Open Database and relaxing it with the learned potential PET-OMat"}, "ground_state": {"method": "r²SCAN+rVV10", "program": "our DFT code", "energy_above_hull_meV_per_atom": 0, "magnetic_order": "ferromagnetic", "kind_of_order_is_decided_in_this_method": false}, "notes_on_the_results": {"notes": ["There are imaginary modes at 1 of the 6 wavevectors that were calculated. The lowest calculated mode is 16i cm⁻¹ at the zone-boundary point q = (1, 0, 0). It has 67% of its kinetic energy on Tl and 33% on Cl, and moves the atoms mostly along b. Cl moves furthest. So the crystal would probably distort at 0 K, unless zero-point motion prevents it. Heat can make such a structure stable, which harmonic phonons can't show.", "The optical frequencies at Γ are without the shift of the longitudinal modes, which takes none above the highest.", "The sums over the modes don't count as values, since they need every mode to be real. With every imaginary mode, which is 0.2% of all, taken as a real one of the same size, the sums over the zone give a mean frequency of 116 cm⁻¹, a zero-point energy of 21.6 meV per atom, and at 298 K an entropy of 48.4 and a heat capacity of 24.0 J/(K·mol of atoms). The lowest gap in the spectrum runs from 150 to 240 cm⁻¹.", "The forces are those of its calculated ferromagnetic order at 0 K.", "The remaining notes are on the crystal's structure and ground state.", "The ground state's moments on plutonium are the spins alone, without the orbital moments that spin–orbit coupling brings. The real moments on plutonium, and their order, may be quite different, or they may vanish.", "The magnetic order is undecided, since the lowest states are too close to rank with confidence. The spins lie 7.0 Å or more apart and hardly couple, so they would be paramagnetic at all but the lowest temperatures.", "The gap depends on the order: in r²SCAN+rVV10 and on the same k-points, another state, with opposed spins and no net moment, has a gap that is 0.07 eV wider."]}, "run_times": {"this_property": ["Our DFT code, r²SCAN+rVV10 single point, 76 runs (spin-polarised): from 1.8 min (9 atoms, 128 k-points) to 17 min (18 atoms, 64 k-points) on 16 vCPUs, summing to 12 h.", "Our DFT code, PBEsol+U single point, 4 runs (9 atoms, spin-polarised): from 7 s (3×3×3 k-mesh, light settings) to 24 s (45 k-points) on 4 vCPUs (Intel Xeon), summing to 58 s.", "Our DFT code, PBEsol+U search for the lowest filling of the orbitals, 2 runs (9 atoms, 2×2×2 k-mesh, spin-polarised, light settings): 9 to 65 s each on 4 vCPUs (Intel Xeon).", "Our DFT code, PBEsol+U relaxation (9 atoms, 45 k-points, spin-polarised, 8 steps): 92 s on 4 vCPUs (Intel Xeon).", "Our DFT code, PBEsol+U relaxation (9 atoms, 144 k-points, spin-polarised, 2 steps): 42 s on 16 vCPUs (Intel Xeon).", "Our DFT code, PBEsol+U single point with band energies, 2 runs (9 atoms, 144 k-points, spin-polarised): 12 s (bands at 47 k-points) and 20 s (bands at 80 k-points) on 16 vCPUs (Intel Xeon).", "Our DFT code, PBEsol+U single point with band energies (9 atoms, 144 k-points, bands at 10 k-points, spin-polarised): 39 s on 4 vCPUs (Intel Xeon).", "Our DFT code, PBEsol+U DFPT permittivity and Born charges with their ground state (9 atoms, 60 k-points, 96-point k-mesh for the field's response in a reduced basis, 160-point k-mesh for the sum of the electric susceptibility, spin-polarised): 2.3 min on 16 vCPUs (Intel Xeon).", "phonopy, phonon spectrum and thermal properties from given force constants (9 atoms): 3 s on 4 vCPUs (AMD EPYC).", "phonopy, phonon density of states from given force constants (9 atoms): 2 s on 4 vCPUs (AMD EPYC).", "phonopy, phonon dispersion from given force constants (9 atoms): 2 s on 4 vCPUs (AMD EPYC).", "Together these used 189 vCPU-hours."]}}